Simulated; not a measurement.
{"fragment": "Rh(cyclo[CH2CH2CHCHCH2CHCHCH])Cp", "formula": "RhC13H16", "abbreviations": {"Cp": "cyclopentadienyl, C5H5"}, "face": "Rh(111)", "about": "Part of a network of reactions for the thermal atomic layer deposition of Rh on itself. The slab was cut from the crystal at rev-vdW-DF2's lattice (a = 3.811 Å), and is 6.6 Å thick, with its lowest 50% of atoms held. In rev-vdW-DF2's tests of this slab with Cl, CO and an adatom, a finer k-mesh than the energies' moved an energy of adsorption by up to 0.01 eV (0.6%), a wider cell (where the site was the same) by 0.04 eV (2.1%), and more held layers by 0.06 eV (3.0%), where the percentages are of those energies' mean size. The clean slab has no moment in rev-vdW-DF2, but r²SCAN+rVV10 has a magnetic state that is 3 meV an atom lower, which isn't used.", "method": "Plane-wave PAW DFT. rev-vdW-DF2 made the structures and vibrations, from starts that learned potentials proposed, and r²SCAN+rVV10, optB88-vdW and RPBE are single points on those structures. optB88-vdW is close kin to rev-vdW-DF2, so their agreement shows little, and RPBE has no dispersion, so it binds large fragments too weakly. A star marks what is adsorbed. Each fragment is alone in its cell on a clean face, where a film that grows is crowded and rough. Energies are electronic, with no zero-point energy unless they say so. The slab is Rh100, with its lowest 50 atoms held, in a cell of 1.57 nm² by 25 Å, with a dipole correction. Its k-mesh is 2×2 shifted for structures and 3×3 for energies, which are extrapolated from a Gaussian smearing of 0.2 eV. Each energy had a search for lower electronic states. rev-vdW-DF2's also tested for a magnet, and the other methods have spin only where it found one. Free molecules and solids were relaxed in rev-vdW-DF2 too, in cells and meshes of their own, and each method has one cutoff for them and the slab. Atoms count as bonded within 1.22 times the sum of their covalent radii plus 0.1 Å, and hollows of different stacking aren't told apart. Wavenumbers are with the slab held still, so by the reduced mass the stretch of a bond to one of its atoms is too low, by up to about half where that atom is much the lighter.", "search": "The learned potential PET-MAD relaxed 112 starts, which were made by docking it at random sites. It then tried 96 changes to the lowest. Another learned potential relaxed 144 more starts. DFT relaxed 4 of the proposed structures.", "known_errors": ["Against 9 binding energies of H, O and small molecules on Ru, Rh and Ir, derived from measurements, the mean absolute error was 0.33 eV (29% of the mean size) in rev-vdW-DF2, 0.49 (43%) in r²SCAN+rVV10, 0.33 (29%) in optB88-vdW and 0.29 (25%) in RPBE. In rev-vdW-DF2, all of them were too strong. RPBE's error is mostly that of NH₃ and two alkanes, which it binds too weakly or not at all. In rev-vdW-DF2, 7 differences between them of over 0.2 eV (0.61 on average) were 25% off, and 100% had the right sign. So rev-vdW-DF2 missed our pass mark (0.2 eV and 25%, with differences under 50% off and 85% right in sign). Trends between faces are barely tested. No measured case had a halogen, a precursor or a large ligand, or was on Mo or a compound.", "In all 26 whole reactions that were checked against tabulated enthalpies (of metal halides, carbonyls and RuO₄), all four methods put the way from the gaseous precursor to the film too far uphill, by a mean 1.6 to 1.9 eV a molecule (47% to 57% of the mean size). Their spread doesn't show this error, and how it's shared among the steps is unknown.", "A random 75 early fragments were searched again, about three times as hard and from another seed. In rev-vdW-DF2 that found a state over 0.1 eV lower (3% of a mean formation energy) in 6 of them, by at most 0.8 eV. The larger ones among them had had about 50 to 65 starts on PET-MAD, where later ones have 112."], "first_starts_that_became_something_else_on_PET-MAD": {"Rh(cyclo[CH2CH2CHCHCH2CHCHCH])(cyclo[CCHCHCHCH])* + H*": 5, "Rh([CH]1[CH2][CH][CH]2[CH2][CH2][CH][CH]12)(Cp)*": 3, "Rh(cyclo[CH2CH2CHCHCHCHCHCH])(Cp)* + H*": 1, "Rh([CH]1[CH][CH]([CH]2[CH][CH2][CH2]2)[CH2]1)(Cp)*": 1, "others": 6}, "formation_energy_eV": {"reaction": "Rh(solid) + 13 CH4(g) → Rh(cyclo[CH2CH2CHCHCH2CHCHCH])(Cp)* + 18 H2(g)", "rev-vdW-DF2": 11.35, "r²SCAN+rVV10": 12.5, "optB88-vdW": 11.41, "RPBE": 16.13, "range": "4.78 eV, 37% of their mean size (1.15 eV without RPBE)", "signs": "agree"}, "in_rev-vdW-DF2": {"bonded": "Rh to 3 Rh; C to 1 Rh (×7)", "bonds_to_the_slab_Å": {"Rh1–Rh(s)": [2.5, 2.63, 2.89], "C2–Rh(s)": [2.19], "C4–Rh(s)": [2.17], "C21–Rh(s)": [2.19], "C23–Rh(s)": [2.23], "C25–Rh(s)": [2.08], "C27–Rh(s)": [2.2], "C29–Rh(s)": [2.17]}, "own_bonds_Å": {"C2–C4": 1.42, "C4–C6": 1.51, "Rh1–C9": 2.13, "C6–C9": 1.52, "Rh1–C11": 2.11, "C9–C11": 1.42, "C11–C13": 1.51, "C13–C16": 1.54, "Rh1–C19": 2.08, "C2–C19": 1.5, "C16–C19": 1.56, "C21–C23": 1.46, "C23–C25": 1.49, "C25–C27": 1.5, "Rh1–H28": 1.96, "C27–H28": 1.14, "C21–C29": 1.43, "C27–C29": 1.48}, "bader_charge_e": -0.12, "bader_charges_e": {"Rh1": 0.29, "C2": -0.09, "C4": -0.08, "C6": 0.04, "C9": -0.08, "C11": -0.09, "C13": 0.05, "C16": 0.04, "C19": -0.06, "C21": -0.08, "C23": -0.1, "C25": -0.09, "C27": -0.12, "C29": -0.08}, "work_function_eV": {"clean": 5.42, "with_it": 4.21}, "d_band_centre_of_the_bonded_atoms_when_clean_eV": -1.77, "largest_move_of_a_slab_atom_Å": 0.29, "wavenumbers_cm-1": "52 68 76 88 117 126 132 136 159 166 208 230 295 321 348 356 381 385 409 440 482 534 554 567 586 676 691 695 739 753 765 776 779 800 818 824 847 854 858 884 895 908 924 948 953 959 982 985 1010 1022 1042 1081 1086 1132 1152 1165 1178 1183 1218 1222 1248 1259 1278 1284 1299 1311 1315 1329 1347 1391 1419 1421 1437 1445 2470 2845 2872 2883 2892 2907 2937 2949 2969 2981 2983 3006 3014 3033 3067 3079", "poses_and_their_eV_above_it_on_the_structures_mesh": [["Rh to 3 Rh; C to 1 Rh (×7)", 0.0], ["Rh to 4 Rh; C to 1 Rh (×6)", 0.15], ["Rh to 3 Rh; C to 2 Rh; H to 1 Rh; C to 1 Rh (×6)", 0.16], ["Rh to 3 Rh; C to 1 Rh (×7)", 0.19]], "structure_Å": "Rh1 0.00 0.00 2.17; C2 -1.75 2.39 2.31; H3 -1.82 3.50 2.32; C4 -2.97 1.68 2.38; H5 -3.90 2.26 2.47; C6 -3.06 0.32 3.04; H7 -3.34 0.51 4.10; H8 -3.91 -0.23 2.61; C9 -1.85 -0.61 3.03; H10 -2.09 -1.58 2.56; C11 -0.81 -0.67 4.00; H12 -0.40 -1.66 4.22; C13 -0.58 0.38 5.06; H14 0.42 0.21 5.49; H15 -1.29 0.25 5.90; C16 -0.68 1.81 4.49; H17 -1.65 2.25 4.75; H18 0.09 2.45 4.96; C19 -0.50 1.86 2.94; H20 0.36 2.50 2.67; C21 4.93 -0.01 2.16; H22 5.88 -0.42 2.50; C23 4.66 1.43 2.08; H24 5.28 2.15 2.63; C25 3.18 1.57 2.06; H26 2.71 2.40 2.60; C27 2.56 0.21 2.10; H28 1.80 0.05 2.94; C29 3.69 -0.74 2.16; H30 3.58 -1.76 2.51; Rh(s) -1.10 -0.47 -0.03; Rh(s) 0.28 1.89 0.00; Rh(s) 1.67 -0.41 0.18; Rh(s) -2.41 1.88 0.29; Rh(s) 4.38 -0.54 0.11; Rh(s) 5.64 1.89 0.13; Rh(s) 2.97 1.94 0.02"}, "notes_on_the_results": {"doubts": ["It is 0.15 eV higher in rev-vdW-DF2 in the lowest pose found with no bond past the usual limit."]}, "run_times": ["a search for a fragment's poses with the learned potential PET-MAD (130 atoms): 1,270 s on 16 vCPUs (AMD EPYC).", "relaxations with a learned potential, and not DFT (130 atoms): 41 s on one shared H100.", "rev-vdW-DF2 relaxation of a slab, 5 runs (100 to 130 atoms): 59 to 622 s each on 16 vCPUs (AMD EPYC).", "rev-vdW-DF2 single point on a slab, with a search for lower electronic states, 3 runs (100 to 130 atoms): 37 to 1,574 s each on 16 vCPUs (AMD EPYC).", "r²SCAN+rVV10 single point on a slab, with a search for lower electronic states, 2 runs (100 to 130 atoms): 352 to 610 s each on 16 vCPUs (AMD EPYC, Intel Xeon).", "optB88-vdW single point on a slab, with a search for lower electronic states, 2 runs (100 to 130 atoms): 75 to 135 s each on 16 vCPUs (AMD EPYC).", "RPBE single point on a slab, with a search for lower electronic states, 2 runs (100 to 130 atoms): 57 to 185 s each on 16 vCPUs (AMD EPYC, Intel Xeon).", "rev-vdW-DF2 force constants of an adsorbate by finite differences in the DFT code, 5 runs (130 atoms): 1,240 to 2,164 s each on 16 vCPUs (AMD EPYC, Intel Xeon)."]}